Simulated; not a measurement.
{"formula": "Ba2CaV2O8", "space_group": "R-3m", "property": "surface energy and band edges", "of": {"face": "(0 1 -1 2)", "termination": "O, with Ba at 0.32 Å beneath it as cut"}, "method": {"name": "r²SCAN on a slab, with HSE06 for the band edges that are marked so", "program": "dft", "known_error": "In our tests on ten faces, ionisation energies were on average 0.4 eV off in HSE06 and 0.8 in r²SCAN, and up to 1.1 and 1.7 too low (MgO), and seven faces' affinities 0.3 and 0.4 eV off on average, and up to 0.9 and 1.2; the surface energy is untested."}, "notes": ["The band edges are the crystal's own, and leave out the face's states in the gap.", "The cut breaks 18.3 Ba–O (2.47 to 2.96 Å) and 4.6 Ca–O (2.57 Å) bonds per nm², besides 4.6 Ca–O (3.31 Å) contacts, for the two new faces together.", "The slab is bare and stoichiometric. A learned potential (PET-OMat) chose its cut and starting positions, from which r²SCAN relaxed it, with its middle held. A reconstruction may have been missed.", "The remaining notes are on the crystal's structure and ground state.", "In our tests on thirteen oxides of pentavalent V, the gap in r²SCAN was from 13% narrower than the measured one to 30% wider, and more often wider."], "caution": "Some of these results are doubtful; see the notes after them.", "structure": {"cell": {"a": 5.711, "c": 20.779}, "sites": [["Ba", "6c", 0, 0, 0.2014], ["Ca", "3a", 0, 0, 0], ["V", "6c", 0, 0, 0.4006], ["O", "6c", 0, 0, 0.3203], ["O", "18h", 0.1685, 0.8315, 0.0939]], "relaxed_in": "r²SCAN", "starting_structure": "a calculated one from the Open Quantum Materials Database", "slab": {"atoms": 65, "thickness_A": 22.3, "surface_cell": {"a": 5.71, "b": 7.67, "gamma": 90.0}}}, "values": {"surface_energy_J_per_m2": 0.68, "ionisation_energy_eV": 6.66, "electron_affinity_eV": 2.47, "ionisation_energy_hse06_eV": 7.4, "electron_affinity_hse06_eV": 2.0, "gap_at_face_eV": 3.02, "filled_surface_states_above_valence_top_eV": 1.17, "tensile_surface_stress_averaged_over_directions_N_per_m": 2.0, "outer_atoms_move_out_from_slab_middle_A": {"O": -0.01}}, "ground_state": {"method": "r²SCAN", "program": "dft", "energy_above_hull_meV_per_atom": 54, "magnetic_order": "none"}, "notes_on_the_results": {"notes": ["Relaxed in a learned potential, the crystal itself gains a little by distorting, which may have lowered this surface energy by up to 0.06 J/m².", "The surface stress isn't converged with thickness: a thinner slab gives 2.4 N/m."]}, "run_times": {"this_property": ["The learned potential PET-OMat, first guess at the structure, which DFT may not use (13 atoms): 10 s on 4 vCPUs (AMD EPYC).", "The learned potential PET-OMat, screening and relaxations of candidate slabs, 4 runs (at most 128 atoms): from 1.7 min (1 face) to 10 min (14 faces) on 16 vCPUs, summing to 19 min.", "r²SCAN relaxation in a fixed cell, 6 runs (cell with vacuum): from 26 s (39 atoms, 9 k-points, 7 steps) to 60 s (104 atoms, 4 k-points, 10 steps) on 16 vCPUs, summing to 4.6 min.", "r²SCAN single point, 7 runs (cell with vacuum): from 20 s (39 atoms, 12 k-points) to 87 s (78 atoms, 8 k-points) on 16 vCPUs (Intel Xeon), summing to 5.5 min.", "r²SCAN single point, 4 runs: from 14 s (13 atoms, 64 k-points) to 55 s (39 atoms, 6 k-points, cell with vacuum) on 4 vCPUs (Intel Xeon), summing to 1.7 min.", "r²SCAN single point with band energies, 3 runs (cell with vacuum): from 78 s (65 atoms, 12 k-points, bands at 22 k-points) to 3.9 min (104 atoms, 9 k-points, bands at 14 k-points) on 16 vCPUs (Intel Xeon), summing to 7.2 min.", "r²SCAN single point with band energies, 2 runs (13 atoms, bands at 1 k-point): 8 s (36 k-points) and 9 s (49 k-points) on 4 vCPUs (Intel Xeon).", "HSE06 single point with band energies (13 atoms, 36 k-points, bands at 3 k-points): 15 s on 16 vCPUs (AMD EPYC).", "HSE06 single point, 2 runs (cell with vacuum): 1.7 min (39 atoms, 6 k-points) and 3.5 min (52 atoms, 9 k-points) on 16 vCPUs (Intel Xeon).", "Together these used 11 vCPU-hours.", "These runs were for 3 cuts of its faces together."]}}